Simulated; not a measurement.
{"formula": "Ba2GeO4", "space_group": "P2_1/c", "property": "orbital make-up of the electronic states", "method": {"name": "r²SCAN, with Löwdin's projections of the states", "program": "our DFT code", "known_error": "In our tests on 61 crystals, our DFT code and VASP agreed within 0.05 eV on a centre and 1 point on a share nine times in ten, but another choice of orbitals often changes a share by 10 to 60% of itself, and typically moves a centre by 0.1 eV, or by 0.3 for an early metal's d and 0.7 for a metal's p."}, "notes": ["Our DFT code projects the states on free atoms' orbitals, made orthogonal by Löwdin's method, and our own script averages over energy, so counts and shares are approximate.", "A shell's centre is the mean energy of the middle 80% of its filled states, over all its element's atoms, and its marks are the means around their 10% and 90% points. Its count includes its share of the bonds, so a formally empty shell has one too.", "What a shell has below the lowest energy that is counted, as in the 2s bands of N, O and F, is left out, so its count can be short.", "Energies are from the valence-band top, and states are counted down to −12 eV, or −17 for Ba 5p and Ge 4s. A shell may have gaps between its marks, so its centre is a mean and needn't be a level. Weight in a distant band can pull a mark far out, and the centre too.", "The shares of the highest filled and the lowest empty state are means over any states that are degenerate with them. Those within 0.3 eV can differ, since a flatter band nearby can outweigh that state.", "The empty d shell of Ba is projected on for the shares, and not for the counts.", "The d shell of Ba is wide enough to take in part of the neighbours' states, so its weight in the filled states can be too high.", "These states are calculated without spin–orbit coupling, which would split Ba 5p.", "The remaining notes are on the crystal's structure and ground state.", "The gap in r²SCAN is typically 20 to 30% too narrow, by our tests."], "caution": "Some of these results are doubtful; see the notes after them.", "structure": {"cell": {"a": 9.049, "b": 11.055, "c": 11.087, "beta": 95.42}, "sites": [["Ba", "4e", 0.0786, 0.0722, 0.2946], ["Ba", "4e", 0.1908, 0.0818, 0.9307], ["Ba", "4e", 0.3387, 0.0835, 0.5885], ["Ba", "4e", 0.366, 0.7077, 0.5697], ["Ge", "4e", 0.0267, 0.702, 0.9253], ["Ge", "4e", 0.4449, 0.0748, 0.2004], ["O", "4e", 0.0591, 0.1434, 0.7124], ["O", "4e", 0.0881, 0.647, 0.4125], ["O", "4e", 0.1185, 0.2043, 0.4788], ["O", "4e", 0.17, 0.6077, 0.9906], ["O", "4e", 0.2721, 0.0064, 0.1527], ["O", "4e", 0.4231, 0.0392, 0.8216], ["O", "4e", 0.4541, 0.1081, 0.3574], ["O", "4e", 0.4673, 0.2013, 0.1081]], "relaxed_in": "r²SCAN", "starting_structure": "a calculated one from the Materials Project"}, "values": {"filled_shells": {"Ba 5p": {"electrons_per_atom": 5.9, "centre_eV": -10.22, "lower_mark_eV": -10.6, "upper_mark_eV": -9.2}, "Ge 4s": {"electrons_per_atom": 0.5, "centre_eV": -5.59, "lower_mark_eV": -7.1, "upper_mark_eV": -5.4}, "Ge 4p": {"electrons_per_atom": 1.0, "centre_eV": -2.82, "lower_mark_eV": -3.8, "upper_mark_eV": -2.3}, "O 2p": {"electrons_per_atom": 5.2, "centre_eV": -1.23, "lower_mark_eV": -3.8, "upper_mark_eV": -0.2}}, "shares_within_0.3_eV_of_the_valence_band_top_percent": {"O 2p": 93, "Ba 5d": 3, "the rest": 4}, "shares_within_0.3_eV_of_the_conduction_band_bottom_percent": {"Ba 5d": 7, "O 2p": 6, "Ge 4s": 3, "Ge 4p": 1, "the rest": 82}, "shares_of_the_highest_filled_state_percent": {"O 2p": 94, "Ba 5d": 1, "the rest": 5}, "shares_of_the_lowest_empty_state_percent": {"Ba 5d": 6, "O 2p": 4, "Ge 4s": 3, "Ge 4p": 1, "the rest": 86}}, "ground_state": {"method": "r²SCAN", "program": "our DFT code", "energy_above_hull_meV_per_atom": 56, "magnetic_order": "none"}, "notes_on_the_results": {"notes": ["The highest energy at which Ba 5p holds most of the states is −9.70 eV, and the next band begins 3.90 eV above that.", "The rest of the states lies in shells that aren't named, such as most elements' outer s, or in no orbital, as between the atoms. At the conduction-band bottom it is so large that the named shells are a poor description. Most metals' empty p shells aren't projected on, so their neighbours' counts and shares take in part of that weight.", "The remaining notes are on the crystal's structure and ground state.", "The crystal lies 56 meV per atom above another structure of this formula, one from the Materials Project in space group P2_1/c too but with its atoms arranged differently."]}, "run_times": {"this_property": ["Our DFT code, r²SCAN single point with density of states, 2 runs (56 atoms, 3×3×3 k-mesh, 150-point k-mesh for the density of states): 4.3 to 4.5 min each on 16 vCPUs (AMD EPYC).", "Of these, the runs added for the analysis of the shells (methods run: r²SCAN) used 70 vCPU-minutes.", "Of these, the runs added for the analysis of the band edges (methods run: r²SCAN) used 72 vCPU-minutes.", "A calculation may also rest on runs that weren't added for it."]}}